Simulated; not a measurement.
{"reaction": "[Pt(OH)₄(H₂O)₂] + C₃H₄N₂ ⇌ [Pt(C₃H₄N₂)(OH)₄(H₂O)] + H₂O", "what": "Exchange of hydroxide, oxide or water for C₃H₄N₂, to give Pt(IV) with 1 × imidazole, at a net charge of 0", "ligand": {"name": "imidazole", "as_a_neutral_molecule": "C₃H₄N₂", "SMILES_without_its_movable_protons,_and_with_its_donors_numbered": "c1c[n-:1]c[n:2]1"}, "about": "An equilibrium in water at 25 °C and infinite dilution, of the sort that decides what wet etches, cleans and polishes dissolve and keep in solution. A complex here has one central atom, and is given in its lowest form found, with whatever number of bound waters that has. Ions and ligands are crossed to fill series, so many of these species would really precipitate, polymerise or react further, or form too slowly to be seen, and none of that is considered.", "series": ["Exchange of hydroxide, oxide or water for C₃H₄N₂, to give M(IV) with 1 × imidazole, at a net charge of 0", "Exchange of hydroxide, oxide or water for L, with a charge of 0, to give Pt(IV) with 1 × L, at a net charge of 0", "Exchange of hydroxide, oxide or water for C₃H₄N₂, to give Pt(IV) with n × imidazole, at a net charge of 0", "Exchange of hydroxide, oxide or water for C₃H₄N₂, to give Pt(IV) with 1 × imidazole, at a net charge of q"], "method": {"solvent": "There are two models of the water, both inside a continuum. The fuller one gives each solute 12 explicit outer waters, beyond any that are bound to its centre. The other has no outer waters. The continuum has no hydrogen bonds, and hydrates small or highly charged ions too weakly, so without outer waters a reaction that neutralises charge is often too favourable by many powers of ten.", "structures": "The learned potential OrbMol-v2, with a cheap continuum and corrections from DFT, searched the number of bound waters, the donors, the protons' places, the shape and the conformation. The lowest forms were then relaxed in B3LYP-D4 by PySCF, in C-PCM water with SMD's radii, with def2-SVP on H to F, def2-TZVP on heavier atoms (less the main groups' f functions), and diffuse functions on N, chalcogens and halogens. They were ranked by their free energy in ωB97M-V, the main method, less 8 kJ/mol for each bound water, which is our estimate of its gain from outer waters. The lowest was given outer waters, as were any close second and any likely form with one or two more bound waters, which may last only among outer ones. The lowest of those was then taken, by that method and the potential's vibrations, or by DFT's own where those were in doubt. It's used in every method. The model with no outer waters uses the form from which that cluster was begun, which needn't be its own lowest. Except under its clusters, a species is described below as it is with no outer waters.", "outer_waters": "The learned potential searched about 250 arrangements of the outer waters on that form, and B3LYP-D4 relaxed the whole of the likeliest cluster in which the solute keeps its protons and ligands. Its vibrations are from one-sided differences of DFT's forces, less the potential's estimate of their anharmonic error. A solute X has the chemical potential of X(H₂O)₁₂, less that of (H₂O)₁₂ at a twelfth of the liquid's concentration. One minimum so stands for the liquid's many arrangements. Bound waters may come off as it relaxes, which leaves more than 12 outer ones, and those further ones are subtracted at water's own chemical potential. The solute's conformation isn't searched again among the waters, so it may keep an inner hydrogen bond that they would really open. A free ligand, or an ion with only water's ligands, usually has the mean of two or three independent searches. Any CCSD(T) value with outer waters is ωB97M-V's, plus what CCSD(T) changes in the reaction without them, in which each proton is for this counted as H₃O⁺ less H₂O. There is none if a species has another form among the waters.", "free_energies": "All methods share the terms for nuclear motion: a rigid rotor with B3LYP-D4's unscaled harmonic vibrations, from differences of its forces, with Grimme's free-rotor entropy for modes under about 100 cm⁻¹. Small imaginary wavenumbers, which waters' nearly free turns often give, count as real. The terms include the spin's multiplicity and the symmetry number, which for a complex and its clusters is that of its donors on the nearest ideal polyhedron, halved if it's chiral and its ligand isn't. A linear complex has the whole molecule's, if that is larger. Other forms, conformers and orbital degeneracy aren't counted. Solutes are at 1 mol/L, and water is the pure liquid.", "energies": "Final energies are single points by PySCF, in the def2-TZVPD basis with density fitting, in SMD's continuum of water at 25 °C, with SMD18's radii for Br and I and at least 2 Å for each metal. Elements past Kr have def2's scalar-relativistic core potentials, and there is no other relativity, no spin–orbit coupling and no counterpoise correction. The second continuum is C-PCM, with 1.2 times the van der Waals radii (1.32 Å for H, and at least 2.4 Å for metals) and no surface tensions. The values in a vacuum are on the same structures. There most ions with two or more negative charges don't bind their last electrons, which only the basis holds in. CCSD(T) is a composite estimate of its basis limit in a vacuum, with ωB97M-V's solvation energy added: Hartree–Fock in quadruple zeta, MP2's correlation extrapolated from triple and quadruple zeta (both by PySCF), and Psi4's DLPNO-CCSD(T) less its local MP2 in triple zeta, with its normal cut-offs, but for a tight one on pairs and looser ones on triples. The bases are jun-cc-pV(n+d)Z for H, B to F and Al to Cl, cc-pwCVnZ for the d block, and aug-cc-pwCVnZ less its highest diffuse shell for the heavier p block, with core potentials from Cu on. The d block's outer cores and the heavier p block's d shells are correlated, and other cores are frozen. On 14 small reactions of ours, the local approximation was 0.014 eV (0.6% of their mean size) from canonical CCSD(T) on average, and at most 0.04 eV (3%), and bound every complex a little too weakly.", "water": "With outer waters, a water molecule's chemical potential is the step from (H₂O)₁₂ to (H₂O)₁₃, by the means of about 16 searches of each. Without them, it's that of one molecule in the continuum, at 55.34 mol/L.", "properties": "Charges, spins and Wiberg's bond orders are of ωB97M-V's orbitals in SMD, in intrinsic atomic orbitals that are built on the free atoms' Hartree–Fock orbitals. The frontier levels are that calculation's too, where the lowest empty one is often a diffuse state, and the dipole is about the centre of mass.", "tests": "Of 464 species that were searched again with twice the starts, 13 came out over 14 kJ/mol lower with outer waters, which is 2.5 powers of ten in a constant, and 13 as much higher. The largest fall was 25 kJ/mol. Of 925 searches of outer waters on ions that had several, 1 ended over 25 kJ/mol above their middle one, or the lower of two. Such a stray is left out, but wouldn't be noticed in a complex with a ligand, which nearly always has only one. In 189 reactions with no outer waters, ωB97M-V/def2-QZVPPD was 2.9 kJ/mol from the main method on average (4.2% of their free energies' mean size). In 189 reactions with no outer waters, ωB97M-V by Psi4 was 0.9 kJ/mol from the main method on average (1.3% of their free energies' mean size).", "runs": "The runs below include those on rival forms, whose warnings needn't apply to the forms that are used."}, "results": [{"model": "with 12 outer waters", "equation": "[Pt(OH)₄(H₂O)₂] + C₃H₄N₂ ⇌ [Pt(C₃H₄N₂)(OH)₄(H₂O)] + H₂O", "known_error": "We found too few measured constants of this sort to check it. As a rough guide, this is the check of our binding constants. Against 553 binding constants that were measured, or follow from measured constants, ωB97M-V's values with 12 outer waters were 2.5 powers of ten off on average (50% of their mean size), with a mean error of +1.8.", "scatter": "Independent searches of one solute's outer waters scatter by about 6 kJ/mol, which here is a standard deviation of about 1.3 in the value.", "log₁₀ K of exchange": {"ωB97M-V": 10.6, "PBE0-D3(BJ)": 10.7, "r²SCAN-D4": 9.6, "CCSD(T)": 11.6}, "agreement": "The 4 methods agree in sign, and span 2.0, or 19% of ωB97M-V's value. They share the structures and the model of the water, whose errors aren't in that spread."}, {"model": "with no outer waters", "equation": "[Pt(OH)₄(H₂O)₂] + C₃H₄N₂ ⇌ [Pt(C₃H₄N₂)(OH)₄(H₂O)] + H₂O", "known_error": "We found too few measured constants of this sort to check it. As a rough guide, this is the check of our binding constants. Against 553 binding constants that were measured, or follow from measured constants, ωB97M-V's values with no outer waters were 9.3 powers of ten off on average (185% of their mean size), with a mean error of +9.3.", "log₁₀ K of exchange": {"ωB97M-V": 11.6, "PBE0-D3(BJ)": 12.1, "r²SCAN-D4": 11.5, "LC-ωPBE-D3(BJ)": 13.2, "CCSD(T)": 12.6}, "agreement": "The 5 methods agree in sign, and span 1.7, or 15% of ωB97M-V's value. They share the structures and the model of the water, whose errors aren't in that spread.", "in_another_continuum": {"ωB97M-V in C-PCM": 12.4}}], "free_energy's_parts_kJ_per_mol": {"ωB97M-V energy in a vacuum": -76.7, "ωB97M-V SMD solvation": -4.7, "B3LYP-D4 nuclear motion, with spin and symmetry": 15.2, "total with no outer waters": -66.1, "ωB97M-V change to the model with outer waters": 5.4, "total with 12 outer waters": -60.7}, "species": [{"species": "[Pt(OH)₄(H₂O)₂]", "spin": "singlet", "spins_tried": ["singlet"], "coordination_number": 6, "shape": "octahedral", "opposite_each_other": ["H₂O and OH", "H₂O and OH", "OH and OH"], "bonds_to_the_centre": [{"donor": "OH", "B3LYP-D4_lengths_Å": [1.96, 1.961, 2.013, 2.013], "ωB97M-V_bond_orders": [0.61, 0.61, 0.46, 0.46]}, {"donor": "H₂O", "B3LYP-D4_lengths_Å": [2.11, 2.11], "ωB97M-V_bond_orders": [0.27, 0.27]}], "ωB97M-V_charges_e": {"Pt": 1.73, "H₂O, on average": 0.2, "OH, on average": -0.53}, "most_positive_proton": {"on": "O", "ωB97M-V_charge_e": 0.446, "B3LYP-D4_bond_length_Å": 0.976}, "ωB97M-V_levels_eV": {"highest filled": -9.927, "lowest empty": 0.267}, "ωB97M-V_dipole_D": 5.08, "ωB97M-V_SMD_solvation_energy_kJ_per_mol": -150.3, "CCSD_T1_diagnostic": 0.0178, "B3LYP-D4_zero_point_energy_kJ_per_mol": 275.7, "symmetry_number": 2, "searched": {"relaxations by the learned potential": 264, "constitutions ranked by DFT": 6, "forms that DFT began to relax": 5}, "its_clusters_with_outer_waters": [{"hydrogen_bonds_given_to_the_outer_waters": 7, "hydrogen_bonds_taken_from_them": 9, "ωB97M-V_charge_on_them_e": -0.14, "B3LYP-D4_bonds_to_the_centre_Å": {"OH": [1.979, 1.993, 2.022, 2.022], "H₂O": [2.074, 2.089]}, "ωB97M-V_chemical_potential_less_that_with_no_outer_waters_kJ_per_mol": -37.2}, {"hydrogen_bonds_given_to_the_outer_waters": 7, "hydrogen_bonds_taken_from_them": 8, "ωB97M-V_charge_on_them_e": -0.11, "B3LYP-D4_bonds_to_the_centre_Å": {"OH": [1.987, 1.99, 2.021, 2.023], "H₂O": [2.07, 2.08]}, "ωB97M-V_chemical_potential_less_that_with_no_outer_waters_kJ_per_mol": -41.6}, {"hydrogen_bonds_given_to_the_outer_waters": 5, "hydrogen_bonds_taken_from_them": 8, "ωB97M-V_charge_on_them_e": -0.11, "B3LYP-D4_bonds_to_the_centre_Å": {"OH": [1.981, 1.986, 2.012, 2.028], "H₂O": [2.068, 2.076]}, "ωB97M-V_chemical_potential_less_that_with_no_outer_waters_kJ_per_mol": -37.9}]}, {"species": "C₃H₄N₂", "spin": "singlet", "the_ligands'_movable_protons_are_on": {"ring N": 1}, "most_positive_proton": {"on": "N", "ωB97M-V_charge_e": 0.364, "B3LYP-D4_bond_length_Å": 1.018}, "ωB97M-V_most_negative_donor's_charge_e": -0.49, "ωB97M-V_levels_eV": {"highest filled": -8.855, "lowest empty": 1.302}, "ωB97M-V_dipole_D": 5.42, "ωB97M-V_SMD_solvation_energy_kJ_per_mol": -39.2, "CCSD_T1_diagnostic": 0.0121, "B3LYP-D4_zero_point_energy_kJ_per_mol": 186.9, "symmetry_number": 1, "searched": {"relaxations by the learned potential": 132, "constitutions ranked by DFT": 1, "forms that DFT began to relax": 1}, "its_clusters_with_outer_waters": [{"hydrogen_bonds_given_to_the_outer_waters": 1, "hydrogen_bonds_taken_from_them": 1, "ωB97M-V_charge_on_them_e": -0.06, "ωB97M-V_chemical_potential_less_that_with_no_outer_waters_kJ_per_mol": 12.3}, {"hydrogen_bonds_given_to_the_outer_waters": 1, "hydrogen_bonds_taken_from_them": 2, "ωB97M-V_charge_on_them_e": -0.07, "ωB97M-V_chemical_potential_less_that_with_no_outer_waters_kJ_per_mol": 14.3}, {"hydrogen_bonds_given_to_the_outer_waters": 1, "hydrogen_bonds_taken_from_them": 2, "ωB97M-V_charge_on_them_e": -0.08, "ωB97M-V_chemical_potential_less_that_with_no_outer_waters_kJ_per_mol": 11.4}]}, {"species": "[Pt(C₃H₄N₂)(OH)₄(H₂O)]", "spin": "singlet", "spins_tried": ["singlet"], "coordination_number": 6, "shape": "octahedral", "opposite_each_other": ["H₂O and OH", "OH and OH", "OH and ring N of C₃H₄N₂"], "bonds_to_the_centre": [{"donor": "ring N of C₃H₄N₂", "B3LYP-D4_lengths_Å": [2.043], "ωB97M-V_bond_orders": [0.4]}, {"donor": "OH", "B3LYP-D4_lengths_Å": [1.967, 1.997, 2.017, 2.018], "ωB97M-V_bond_orders": [0.61, 0.49, 0.46, 0.46]}, {"donor": "H₂O", "B3LYP-D4_lengths_Å": [2.11], "ωB97M-V_bond_orders": [0.27]}], "ωB97M-V_charges_e": {"Pt": 1.7, "C₃H₄N₂": 0.32, "OH, on average": -0.56, "H₂O": 0.2}, "the_ligands'_movable_protons_are_on": {"ring N": 1}, "most_positive_proton": {"on": "O", "ωB97M-V_charge_e": 0.445, "B3LYP-D4_bond_length_Å": 0.976}, "ωB97M-V_levels_eV": {"highest filled": -9.385, "lowest empty": 0.474}, "ωB97M-V_dipole_D": 12.74, "ωB97M-V_SMD_solvation_energy_kJ_per_mol": -163.3, "CCSD_T1_diagnostic": 0.0172, "B3LYP-D4_zero_point_energy_kJ_per_mol": 401.3, "symmetry_number": 1, "searched": {"relaxations by the learned potential": 176, "constitutions ranked by DFT": 7, "forms that DFT began to relax": 10}, "B3LYP-D4_harmonic_wavenumbers_cm⁻¹": "41 83 100 112 125 156 166 177 185 207 216 224 230 239 243 267 285 288 412 529 555 561 603 618 656 665 683 752 774 856 888 929 952 959 964 975 1029 1077 1097 1141 1219 1285 1384 1464 1549 1589 1602 3284 3298 3302 3593 3683 3748 3753 3764 3775 3781", "B3LYP-D4_atoms_Å": "Pt 0.000 0.000 0.000; C -2.354 -1.838 2.978; C -1.159 -1.597 2.353; N -1.395 -0.735 1.299; C -2.695 -0.455 1.281; N -3.298 -1.111 2.286; H -2.609 -2.450 3.838; H -0.166 -1.974 2.577; H -3.201 0.197 0.574; O 1.135 0.527 1.517; O 1.364 0.657 -1.303; O 0.850 -1.827 -0.073; O -1.238 -0.491 -1.637; O -0.867 1.822 0.018; H 1.762 -0.208 1.623; H -0.850 -0.108 -2.447; H 1.274 1.623 -1.305; H 1.609 -1.740 -0.670; H -0.622 2.237 0.859; H -4.294 -1.070 2.496; H -1.232 -1.456 -1.778", "its_clusters_with_outer_waters": [{"hydrogen_bonds_given_to_the_outer_waters": 6, "hydrogen_bonds_taken_from_them": 7, "ωB97M-V_charge_on_them_e": -0.22, "B3LYP-D4_bonds_to_the_centre_Å": {"ring N of C₃H₄N₂": [2.025], "OH": [1.987, 2.016, 2.023, 2.031], "H₂O": [2.077]}, "ωB97M-V_chemical_potential_less_that_with_no_outer_waters_kJ_per_mol": -29.9}], "the_first_cluster's_B3LYP-D4_atoms_Å": "Pt 0.000 0.000 0.000; C -2.457 -2.004 2.768; C -1.238 -1.802 2.170; N -1.399 -0.823 1.210; C -2.673 -0.440 1.224; N -3.335 -1.138 2.155; H -2.764 -2.679 3.561; H -0.279 -2.278 2.354; H -3.120 0.316 0.588; O 1.273 0.158 1.517; O 1.372 0.803 -1.251; O 0.694 -1.854 -0.385; O -1.382 -0.122 -1.545; O -0.718 1.851 0.431; H 1.668 -0.721 1.636; H -1.028 0.378 -2.357; H 1.585 1.697 -0.917; H 1.570 -1.761 -0.808; H -0.805 1.893 1.402; H -4.344 -0.990 2.325; H -1.470 -1.087 -1.806; O 1.667 3.189 4.254; H 2.087 2.863 5.064; H 0.931 2.555 4.073; O -2.920 2.819 -0.675; H -2.119 2.411 -0.229; H -3.095 3.633 -0.178; O -5.907 -0.027 1.940; H -5.685 0.464 1.111; H -6.695 -0.547 1.720; O 3.270 -1.038 -1.479; H 2.658 -0.251 -1.445; H 3.391 -1.223 -2.422; O -0.234 1.435 3.352; H -0.796 0.848 3.879; H 0.348 0.837 2.816; O 2.928 2.348 1.876; H 2.406 1.525 1.718; H 2.590 2.681 2.738; O -1.440 3.644 -2.939; H -0.752 4.260 -2.592; H -1.993 3.407 -2.161; O -0.207 1.249 -3.402; H -0.612 2.147 -3.279; H 0.532 1.204 -2.743; O -5.262 1.362 -0.390; H -5.291 0.765 -1.153; H -4.412 1.856 -0.489; O -1.223 -2.730 -1.961; H -0.436 -2.583 -1.356; H -1.858 -3.246 -1.441; O 1.356 3.476 -0.100; H 1.993 3.248 0.617; H 0.532 2.971 0.134; O 0.573 5.304 -1.944; H 0.965 4.705 -1.262; H 1.268 5.417 -2.610"}], "run_times": ["a search by a learned potential (OrbMol-v2, with a cheap continuum), with single points by B3LYP-D4 in C-PCM water in PySCF, 3 runs (3 to 15 atoms): 18 to 106 s each on 8 vCPUs (AMD EPYC).", "relaxation of the likeliest forms by B3LYP-D4 in C-PCM water, in PySCF, 2 runs (15 to 21 atoms): 292 to 872 s each on 8 vCPUs (AMD EPYC, Intel Xeon).", "a search by a learned potential (OrbMol-v2, with a cheap continuum), with single points and forces by B3LYP-D4 in C-PCM water in PySCF, 2 runs (15 to 24 atoms): 138 to 486 s each on 8 vCPUs (AMD EPYC).", "relaxation of the likeliest forms by B3LYP-D4 in C-PCM water, in PySCF, 2 runs (3 to 9 atoms): 17 to 33 s each on 4 vCPUs (AMD EPYC).", "vibrations by B3LYP-D4 in C-PCM water, in PySCF, 2 runs (3 to 9 atoms): 5 to 77 s each on 4 vCPUs (AMD EPYC).", "def2-TZVPD single points in PySCF, in four functionals in SMD water, and in ωB97M-V also in C-PCM and a vacuum, 10 runs (3 to 21 atoms): 11 to 1,043 s each on 4 vCPUs (AMD EPYC, Intel Xeon).", "vibrations by B3LYP-D4 in C-PCM water, in PySCF, 2 runs (15 to 21 atoms): 176 to 574 s each on 16 vCPUs (AMD EPYC, Intel Xeon).", "a search of outer waters by a learned potential (OrbMol-v2, with a cheap continuum), 7 runs (45 to 57 atoms): 462 to 1,383 s each on 32 vCPUs (AMD EPYC, Intel Xeon).", "relaxation with outer waters by B3LYP-D4 in C-PCM water, in PySCF, 7 runs (45 to 57 atoms): 362 to 976 s each on 16 vCPUs (AMD EPYC, Intel Xeon).", "vibrations with outer waters by B3LYP-D4 in C-PCM water, in PySCF, 12 runs (45 to 57 atoms): 1,220 to 2,168 s each on 32 vCPUs (AMD EPYC, Intel Xeon).", "def2-TZVPD single points in PySCF, in three functionals in SMD water, 6 runs (45 to 51 atoms): 519 to 1,348 s each on 16 vCPUs (AMD EPYC, Intel Xeon).", "def2-TZVPD single points in PySCF, in three functionals in SMD water (57 atoms): 836 s on 32 vCPUs (Intel Xeon)."]}